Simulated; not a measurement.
{"formula": "NaLiY2Te4", "space_group": "P2/m", "property": "electric field gradients and quadrupole couplings", "method": {"name": "r²SCAN+rVV10", "program": "dft", "known_error": "In our tests on 74 crystals, 83 quadrupole couplings of various elements lay typically 10% from the measured ones, and within 25% four times in five, though small ones can be far off."}, "notes": ["The gradients are for atoms at rest. Vzz is the tensor's principal value of largest size. A coupling is the size of eQVzz/h, for the isotope's tabulated quadrupole moment Q (Stone, IAEA, INDC(NDS)-0833, 2021). A site's number counts its element's sites in the structure's order.", "Spin–orbit coupling is left out, which can move the gradients at and beside Te. In our tests it moved some heavy elements' by next to nothing, and Bi's in Bi₂Se₃ by over half.", "The remaining notes are on the crystal's structure and ground state.", "The gap in r²SCAN+rVV10 is typically 20 to 30% too narrow, by our tests.", "With spin–orbit coupling a gap in r²SCAN+rVV10 is usually too narrow, so it needn't be nearer the real one than the gap without."], "caution": "Some of these results are doubtful; see the notes after them.", "structure": {"cell": {"a": 7.563, "b": 4.369, "c": 7.652, "beta": 109.25}, "sites": [["Na", "1a", 0, 0, 0], ["Li", "1e", 0.5, 0.5, 0], ["Y", "1f", 0, 0.5, 0.5], ["Y", "1g", 0.5, 0, 0.5], ["Te", "2m", 0.2522, 0, 0.7463], ["Te", "2n", 0.2556, 0.5, 0.2566]], "relaxed_in": "r²SCAN+rVV10", "starting_structure": "a calculated one from the Alexandria database"}, "values": {"sites": {"Na": {"Vzz_1e21_V_per_m2": 0.02, "asymmetry": 0.64, "Vzz_axis": "at 53° to its shortest bond (to Te)", "isotope": "23Na", "quadrupole_coupling_size_MHz": 0.05, "highest_NQR_line_MHz": 0.026}, "Li": {"Vzz_1e21_V_per_m2": 0.0}, "Y1": {"Vzz_1e21_V_per_m2": 0.26, "asymmetry": 0.88}, "Y2": {"Vzz_1e21_V_per_m2": -0.46, "asymmetry": 0.58}, "Te1": {"Vzz_1e21_V_per_m2": -3.01, "asymmetry": 0.14}, "Te2": {"Vzz_1e21_V_per_m2": 2.96, "asymmetry": 0.37}}}, "ground_state": {"method": "r²SCAN+rVV10", "program": "dft", "energy_above_hull_meV_per_atom": 7, "magnetic_order": "none"}, "notes_on_the_results": {"notes": ["At Li, Vzz is under 0.005 in size, and is counted as zero.", "Where the asymmetry is near 1, Vzz's sign and axis say little."]}, "run_times": {"this_property": ["r²SCAN+rVV10 single point with electric field gradients (8 atoms, 144 k-points): 18 s on 4 vCPUs (Intel Xeon)."]}}